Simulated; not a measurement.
{"formula": "LaBiCu2O2Te2", "space_group": "P4mm", "property": "a calculation that gave no result", "of": {"calculation": "an absorption spectrum with spin–orbit coupling", "settings": {"gap": "HSE06", "wavelength": 589, "thickness": 500}}, "method": {"name": "an absorption spectrum with spin–orbit coupling, for the crystal as relaxed in r²SCAN", "program": "dft"}, "notes": ["The remaining notes are on the crystal's structure and ground state.", "The ground state's two gaps alone don't show whether spin–orbit coupling has inverted the bands.", "r²SCAN puts Cu's and Ag's filled d levels too high, so such a compound's gap is typically 0.6 to 1.1 eV too narrow, and can close.", "With spin–orbit coupling a gap in r²SCAN is usually too narrow, unless the bands are inverted, so it needn't be nearer the real one than the gap without."], "structure": {"cell": {"a": 4.113, "c": 9.483}, "sites": [["La", "1a", 0, 0, 0], ["Bi", "1b", 0.5, 0.5, 0.2513], ["Cu", "2c", 0.5, 0, 0.6305], ["O", "2c", 0.5, 0, 0.1307], ["Te", "1a", 0, 0, 0.4556], ["Te", "1b", 0.5, 0.5, 0.8058]], "relaxed_in": "r²SCAN", "starting_structure": "a calculated one from the Open Quantum Materials Database"}, "ground_state": {"method": "r²SCAN", "program": "dft", "energy_above_hull_meV_per_atom": 60, "magnetic_order": "none"}, "notes_on_the_results": {"notes": ["With spin–orbit coupling r²SCAN's bands have no gap, against 0.24 eV without it, and a metal's spectrum with the coupling hasn't been set up here."]}, "run_times": {"this_calculation": ["r²SCAN single point, 2 runs (8 atoms): 13 s (64 k-points) and 17 s (256 k-points) on 4 vCPUs (AMD EPYC).", "r²SCAN+SOC single point with band energies (8 atoms, 100 k-points, with a search for the band edges over many further k-points): 15 s on 16 vCPUs (AMD EPYC).", "Together these used 6.0 vCPU-minutes."]}}